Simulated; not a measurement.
{"formula": "Y2RhSi2", "space_group": "C2/m", "property": "dilute substitutional solute", "of": {"solute": "P"}, "method": {"name": "r²SCAN supercell, relaxed in a fixed cell and corrected for its strain", "program": "dft", "known_error": "In pure non-magnetic metals, plain r²SCAN missed 22 measured heats of solution by 0.13 eV on average and up to 0.5, 32 changes of volume by 0.6 Å³ and up to 3.8, with transition metals' the worst, and 18 bindings with a vacancy by 0.07 eV and up to 0.2, and all three heats at saturation were 0.3 to 0.7 eV too high; no compound was checked; no magnet was checked in this functional."}, "notes": ["One atom of P took the place of one of Si or Rh or Y in a ferromagnetic supercell of 50 atoms that repeats every 10.1 Å, and the atoms were relaxed in the fixed cell. Each of five unlike sites was calculated.", "An element's sites are numbered in the order in which the structure lists them.", "The remaining notes are on the crystal's structure and ground state.", "r²SCAN can give a metal moments that are too large, or that the real one lacks, and can choose the wrong order."], "structure": {"cell": {"a": 10.627, "b": 4.199, "c": 10.063, "beta": 119.04}, "sites": [["Y", "4i", 0.0031, 0, 0.1776], ["Y", "4i", 0.1861, 0, 0.6043], ["Rh", "4i", 0.2714, 0, 0.1205], ["Si", "4i", 0.3576, 0, 0.9352], ["Si", "4i", 0.4943, 0, 0.6231]], "relaxed_in": "r²SCAN", "starting_structure": "a calculated one from the Materials Project"}, "values": {"replaces": "Si", "site": ["Si", "4i", 0.4943, 0, 0.6231], "heat_of_solution_from_its_element_eV": -2.38, "chemical_potential_of_the_replaced_atom_for_that_heat_from_its_element_eV": -1.41, "heat_of_solution_at_saturation_eV": 0.93, "change_of_volume_Å3_per_solute_atom": -3.0}, "ground_state": {"method": "r²SCAN", "program": "dft", "energy_above_hull_meV_per_atom": 0, "magnetic_order": "ferromagnetic"}, "notes_on_the_results": {"notes": ["Its heat of solution on Si2 is −2.38 eV, counted from black P (space group Cmce; measured enthalpies usually start from red P or else from white P, which lies higher), so dissolving it gives off heat. That is for the growth of the host that favours the solute most, with a chemical potential, counted from the element at 0 K, of −1.41 eV for Si, in equilibrium with solid Y₅Si₃ from the Materials Project and solid Y₄Rh₄Si₃ (structure by analogy). The heat would be −1.99 eV on Si1, −0.20 eV on Rh, 0.82 eV on Y2 and 2.74 eV on Y1, in the growth that favours each. So those differences needn't be site preferences. The P prefers the site of Si2 to that of Rh by 2.21 eV where the host is grown poorest in Si, the site of Si2 to that of Rh by 2.15 eV where it is poorest in Rh, and the site of Si2 to that of Rh by 1.80 eV where it is poorest in Y. At saturation the heat on Si2 is 0.93 eV, with chemical potentials, counted from the elements at 0 K, of −3.05 eV for P and −1.15 eV for Si, in equilibrium with solid YRhSi from the Materials Project and solid YP from the Materials Project. The higher the heat at saturation, the less dissolves.", "With the P on Si2, relaxing moves the nearest atoms: 1 Si by 0.08 Å outwards; 1 Rh by 0.01 Å outwards; 6 Y by 0.03 Å inwards on average. The P ends 0.08 Å off the site, and as nearest neighbours has 1 Rh at 2.61 Å, 1 Si at 2.66 Å and 7 Y at 2.84 to 3.10 Å. By the cell's stress and the host's bulk modulus, each atom of P would shrink the crystal by 3.0 Å³, or 15% of a mean atom's volume. The P has next to no moment. It changes the crystal's net moment by +0.16 μB.", "On Si1 the P would change the volume by −2.8 Å³, and has 3 Rh at 2.45 to 2.52 Å, 1 Si at 2.64 Å and 1 Y at 2.84 Å. On Rh it would change the volume by +1.2 Å³, ends 0.77 Å off the site, and has 3 Si at 2.45 to 2.58 Å and 3 Y at 2.81 to 2.93 Å. On Y2 it would change the volume by −0.1 Å³, ends 1.37 Å off the site, and has 1 Si at 2.25 Å. On Y1 it would change the volume by −3.7 Å³, ends 0.72 Å off the site, and has 3 Rh at 2.38 to 2.46 Å and 1 Si at 2.84 Å.", "No site between the atoms was calculated. Each cell was relaxed again after the P had been pushed 0.3 Å off its place, so that no symmetry could hold it. That gained no more than 0.02 eV. A lower form may still have been missed. Zero-point motion and the entropy of vibrations are left out."]}, "run_times": {"this_property": ["Choice of a supercell: 2 s on 16 vCPUs (Intel Xeon).", "r²SCAN single point, 8 runs (spin-polarised): from 82 s (10 atoms, 840 k-points) to 5.5 min (50 atoms, 168 k-points) on 16 vCPUs, summing to 25 min.", "r²SCAN relaxation in a fixed cell, 15 runs (50 atoms, 16 k-points, spin-polarised): from 46 s (5 steps) to 2.1 min (6 steps) on 16 vCPUs, summing to 19 min.", "Together these used 12 vCPU-hours.", "Its runs, timed or not, include those on the perfect crystal, but not any shared ones behind its elements' energies and its competing phases."]}}